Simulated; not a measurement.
{"formula": "Np6PuO12", "space_group": "P-1", "property": "relaxed structure and formation energy", "method": {"name": "r²SCAN+U (U = 1 eV on Np and 1 eV on Pu)", "program": "dft", "known_error": "On 18 oxides and halides of Np and Pu in our tests, each left out of the fit of its elements' energies, it missed measured formation enthalpies by 0.04 eV per atom on average, but, partly against estimated enthalpies, it put some halides 0.05 to 0.27 too low."}, "notes": ["A learned potential took the relaxation's first steps, and DFT finished it. No distortion of lower symmetry was looked for, except any that an order of spins or orbitals brings, so the crystal may be unstable against one.", "The values with spin–orbit coupling rest on a further run, with no atom moved and the spins started along c. All the others leave it out.", "The hull is built from a list of measured and predicted phases of these elements, in the same method. Most of those were relaxed by a learned potential and then loosely by DFT, which in a few left the potential's cell as it was.", "The energies of the metals with a U, and of O₂, F₂ and Cl₂, each have a shift that is fitted to measured formation enthalpies.", "The density takes Pu's mass number as 244.", "The states at the Fermi level are averaged over about 0.1 eV.", "A label such as Np1 counts that element's sites, in the structure's order.", "The formation energy is relative to Np's fitted energy, Pu's fitted energy and O₂'s fitted energy.", "The moments on neptunium and plutonium are the spins alone, without the orbital moment, which opposes the spin and is usually as large or larger. The real moments on neptunium and plutonium, and their order, may be quite different, or they may vanish. With five 5f electrons plutonium's real moment is about 1 μB at most, and with six it is zero, so a larger spin here doesn't mean a larger real moment.", "Neptunium and plutonium have no stable isotopes, so this crystal is radioactive.", "The formation energy isn't corrected for spin–orbit coupling.", "r²SCAN+U can choose the wrong magnetic order, or give one to a crystal that really has none.", "With a U, an order of the f orbitals can distort a crystal far more than it really does."], "caution": "Some of these results are doubtful; see the notes after them.", "values": {"formation_energy_eV_per_atom": -3.533, "energy_above_hull_meV_per_atom": 14, "band_gap_eV": 0.0, "states_at_fermi_level_per_eV_per_atom": 0.47, "unenhanced_sommerfeld_coefficient_mJ_per_K2_per_mol_of_atoms": 1.12, "density_g_per_cm3": 10.48, "volume_Å3_per_atom": 15.49, "magnetic_order": "ferromagnetic", "kind_of_order_is_decided_in_this_method": false, "net_moment_μB_per_formula_unit": 26.0, "band_gap_with_spin_orbit_eV": 0.0, "states_at_fermi_level_with_spin_orbit_per_eV_per_atom": 0.57, "dimensions_of_bonding": 3, "is_polar": false, "nearest_neighbours_Å": {"Np–O": 2.26, "Pu–O": 2.32}, "neighbours": {"Np1": "7 O (6 at 2.26 to 2.36 and 1 at 2.67 Å)", "Np2 and Np3": "7 O at 2.28 to 2.57 Å", "Pu": "6 O (2 at 2.32, 2 at 2.34 and 2 at 2.37 Å)", "O1 and O4": "3 Np at 2.28 to 2.57 Å and 1 Pu at 2.32 to 2.34 Å", "O2": "3 Np (1 at 2.27, 1 at 2.30 and 1 at 2.67 Å) and 1 Pu at 2.37 Å", "O3, O5 and O6": "4 Np at 2.26 to 2.54 Å"}, "shortest_distances_of_other_pairs_Å": {"Np–Np": 3.7, "Np–Pu": 3.75}, "lowest_mixture_of_other_formulas": [{"formula": "Np5O9", "space_group": "P-1", "share_of_atoms": 0.737, "formation_energy_eV_per_atom": -3.579, "structure_is_by_analogy": true}, {"formula": "Pu2O3", "space_group": "Ia-3", "share_of_atoms": 0.132, "formation_energy_eV_per_atom": -3.512, "structure_is_from": "the Materials Project"}, {"formula": "Np2O3", "space_group": "Ia-3", "share_of_atoms": 0.132, "formation_energy_eV_per_atom": -3.405, "structure_is_by_analogy": true}], "energy_above_that_mixture_meV_per_atom": 14}, "structure": {"cell": {"a": 6.732, "b": 6.779, "c": 6.8, "alpha": 100.06, "beta": 100.55, "gamma": 99.3}, "sites": [["Np", "2i", 0.1391, 0.3047, 0.6005], ["Np", "2i", 0.2979, 0.6024, 0.1366], ["Np", "2i", 0.398, 0.8617, 0.7008], ["Pu", "1a", 0, 0, 0], ["O", "2i", 0.0643, 0.321, 0.917], ["O", "2i", 0.0699, 0.9264, 0.6689], ["O", "2i", 0.1692, 0.5685, 0.428], ["O", "2i", 0.3257, 0.9204, 0.0629], ["O", "2i", 0.4025, 0.553, 0.8162], ["O", "2i", 0.4277, 0.1796, 0.5765]], "relaxed_in": "r²SCAN+U (U = 1 eV on Np and 1 eV on Pu)", "before_relaxation": {"source": "a calculated one from the Alexandria database", "left_out_as_compressed": true, "compared_with": "the relaxed cell, which is over 3% larger"}}, "notes_on_the_results": {"notes": ["The crystal's relaxation began in space group R-3 with 19 atoms in the primitive cell, and didn't keep that symmetry.", "Through its 7 O, each Np shares edges with 8 Np and 1 Pu, and corners with 2 Np and 1 Pu. Through its 6 O, Pu shares edges with 6 Np, and corners with 6 Np.", "No other structure of this formula was found to lie lower.", "The magnetic order is undecided, since the lowest states are too close to rank with confidence.", "Occupations of the f shells' natural orbitals, out of 1 for each spin, with U = 1 eV on Np and 1 eV on Pu: Np2, majority 0.98 × 2, 0.96, 0.74, 0.08, 0.04, 0.03 and minority 0.07, 0.03 × 3, 0.02 × 3; Np3, majority 0.98, 0.97, 0.95, 0.81, 0.08, 0.04, 0.03 and minority 0.07, 0.03 × 2, 0.02 × 3, 0.01; Np1, majority 0.99 × 2, 0.98, 0.18, 0.15, 0.11, 0.04 and minority 0.11, 0.07, 0.05, 0.04, 0.03 × 2, 0.02; Pu, majority 0.99 × 3, 0.97, 0.95, 0.11, 0.07 and minority 0.07, 0.04 × 2, 0.03, 0.02 × 2, 0.00. These 5f orbitals are found without spin–orbit coupling, which would mix them, so the real states are combinations of them.", "The electrons with a U may settle in several states, and this is the lowest that a search found in this cell. The orbitals with a U have less symmetry than the starting structure, and the atoms were free to follow.", "Its Fermi level lies about 0.1 eV below a gap of about 0.5 eV, with 1 hole between them for every 19 atoms.", "The crystal comes out as a metal with its U, which suits insulators: a U favours moments, and an order of charges or orbitals that would open a gap can be missed."]}, "run_times": {"relaxation_and_ground_state": ["The learned potential PET-OMat, first guess at the structure, which DFT may not use (19 atoms): 12 s on 4 vCPUs (Intel Xeon).", "r²SCAN+U single point, 3 runs (19 atoms, spin-polarised): from 1.8 min (18 k-points, light settings) to 16 min (54 k-points) on 4 vCPUs (Intel Xeon), summing to 25 min.", "r²SCAN+U single point, 55 runs (spin-polarised): from 89 s (19 atoms, 54 k-points) to 40 min (38 atoms, 60 k-points, light settings) on 16 vCPUs, summing to 8.6 h.", "r²SCAN+U single point, 3 runs (38 atoms, 180 k-points, spin-polarised): 17 to 76 min each on 32 vCPUs (Intel Xeon), summing to 2.5 h.", "r²SCAN+U search for the lowest filling of the orbitals, 3 runs (19 atoms, spin-polarised, light settings): from 6.2 min (12 k-points) to 45 min (3×3×3 k-mesh) on 4 vCPUs (Intel Xeon), summing to 64 min.", "r²SCAN+U single point, with its SCF unconverged, 2 runs (19 atoms, 54 k-points, spin-polarised): 11 to 12 min each on 4 vCPUs (Intel Xeon).", "r²SCAN+U single point, with its SCF unconverged, 2 runs (38 atoms, 180 k-points, spin-polarised): 12 to 24 min each on 32 vCPUs (Intel Xeon).", "r²SCAN+U relaxation, 7 runs (spin-polarised): from 19 min (19 atoms, 150 k-points, 5 steps) to 64 min (19 atoms, 160 k-points, 14 steps) on 16 vCPUs (Intel Xeon), summing to 4.3 h.", "r²SCAN+U relaxation, 2 runs (38 atoms, spin-polarised): 2.0 h (84 k-points, 10 steps) and 2.3 h (72 k-points, 11 steps) on 32 vCPUs (Intel Xeon).", "r²SCAN+U relaxation, with its SCF unconverged, 2 runs (38 atoms, spin-polarised): 11 min (84 k-points) and 12 min (72 k-points) on 16 vCPUs (Intel Xeon).", "r²SCAN+U single point with band energies, 3 runs (19 atoms, 360 k-points, spin-polarised): from 8.1 min (bands at 22 k-points) to 12 min (bands at 227 k-points) on 16 vCPUs (Intel Xeon), summing to 30 min.", "r²SCAN+U single point with density of states (19 atoms, 75 k-points, 600-point k-mesh for the density of states, spin-polarised): 5.5 min on 16 vCPUs (Intel Xeon).", "r²SCAN+U+SOC single point with density of states (19 atoms, 75 k-points, 600-point k-mesh for the density of states): 38 min on 16 vCPUs (Intel Xeon).", "Together these used 476 vCPU-hours."]}}